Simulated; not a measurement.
{"formula": "HgS2O7", "space_group": "P2_1/c", "property": "band gap", "method": {"name": "HSE06, without phonons or spin–orbit coupling, but for the values that name the coupling", "program": "dft", "known_error": "In our tests on crystals other than halides to which it gave 4 to 6 eV, HSE06 missed 14 measured band gaps by 0.4 eV on average, nearly always too narrow, and 28 edges of absorption by as much, either way."}, "notes": ["HSE06's band edges were sought on its k-mesh, at points where the ground state's bands lie at or near their edges, and where its own levels pointed to a narrower gap. So a place that symmetry doesn't fix is usually taken from those bands, and is only rough.", "The change that spin–orbit coupling makes to the gap is from HSE06 made self-consistent with it.", "Coordinates of k are in the reciprocal axes of the conventional cell."], "values": {"band_gap_eV": 4.62, "gap_type": "indirect", "valence_top_at": "near k = (0.29, 0, −0.24)", "conduction_bottom_at": "Γ", "least_direct_gap_eV": 4.7, "least_direct_gap_at": "Γ", "band_gap_with_spin_orbit_eV": 4.58, "least_direct_gap_with_spin_orbit_eV": 4.67}, "structure": {"cell": {"a": 5.225, "b": 13.029, "c": 9.611, "beta": 120.54}, "sites": [["Hg", "4e", 0.1398, 0.1573, 0.326], ["S", "4e", 0.2647, 0.6777, 0.5944], ["S", "4e", 0.3632, 0.0196, 0.6915], ["O", "4e", 0.0176, 0.1687, 0.0547], ["O", "4e", 0.2049, 0.5159, 0.2699], ["O", "4e", 0.2233, 0.1068, 0.5853], ["O", "4e", 0.2467, 0.7383, 0.7168], ["O", "4e", 0.3161, 0.5598, 0.6614], ["O", "4e", 0.4504, 0.5615, 0.1202], ["O", "4e", 0.4821, 0.2023, 0.9225]], "relaxed_in": "r²SCAN", "starting_structure": "a calculated one from the Materials Project"}, "ground_state": {"method": "r²SCAN", "program": "dft", "energy_above_hull_meV_per_atom": 0, "band_gap_eV": 3.36, "band_gap_with_spin_orbit_eV": 3.33, "magnetic_order": "none"}, "run_times": {"this_property": ["HSE06 single point with band energies, 2 runs (40 atoms): 27 s (12 k-points, bands at 7 k-points) and 29 s (8 k-points, bands at 1 k-point) on 16 vCPUs (AMD EPYC).", "HSE06+SOC single point with band energies (40 atoms, 8 k-points, bands at 1 k-point): 1.7 min on 32 vCPUs (AMD EPYC).", "Together these used 70 vCPU-minutes."]}}